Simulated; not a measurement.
{"fragment": "PF3", "formula": "PF3", "covered_by": "Si*, 24 in the cell, or 15.2 a nm²", "face": "MnP-type RhSi(011)", "about": "Part of a network of reactions for the thermal atomic layer deposition of RhSi on itself. The slab was cut from the crystal at rev-vdW-DF2's lattice (a = 5.570, b = 3.107, c = 6.393 Å), and is 7.0 Å thick, with its lowest 50% of atoms held and Si outermost. In rev-vdW-DF2 it had the lowest surface energy of 38 endings of 9 low-index faces that aren't polar, each in its smallest cell, at chemical potentials midway between those of the film's equilibria with its two neighbouring solids. In rev-vdW-DF2's tests of this slab with Cl, CO and an adatom, a finer k-mesh than the energies' moved an energy of adsorption by up to 0.02 eV (1.2%), and more held layers by 0.05 eV (3.8%), where the percentages are of those energies' mean size. The film is taken to be this form of the crystal, though it may grow in another, or be amorphous.", "method": "Plane-wave PAW DFT in our DFT code. rev-vdW-DF2 made the structures and vibrations, from starts that learned potentials proposed, and r²SCAN+rVV10, optB88-vdW and RPBE are single points on those structures. optB88-vdW is close kin to rev-vdW-DF2, so their agreement shows little. RPBE has no dispersion, so it binds large fragments too weakly, to the slab and to each other. A star marks what is adsorbed. Energies are electronic, with no zero-point energy unless they say so. PET-MAD ran with D3 dispersion. The slab is Rh48Si48, with its lowest 48 atoms held, in a cell of 1.58 nm² by 27.5 Å, with a dipole correction. Its k-mesh is 2×2 shifted for structures and 2×2 shifted for energies, which are extrapolated from a Gaussian smearing of 0.2 eV. Each energy had a search for lower electronic states. rev-vdW-DF2's also tested for a magnet, and the other methods have spin only where it found one. In a bond or a structure the slab's atoms are marked (s) and the layer's (l), and z is from the slab's highest atom under the layer alone. Atoms count as bonded within 1.22 times the sum of their covalent radii plus 0.1 Å, and hollows of different stacking aren't told apart. Wavenumbers are with the slab held still, so by the reduced mass the stretch of a bond to one of its atoms is too low, by up to about half where that atom is much the lighter. The layer is held still too, so the stretch of a heavy atom's bond to one of its light atoms can be several times too low. The layer serves as the surface. Its atoms stay near their places in the lowest arrangement found in which all touch the slab, and none of the slab's moves by over about 1.8 Å. Each energy is taken against that layer alone. Whatever the equation names is added to the whole layer. Whether such a layer would form, or last at a process's temperature, isn't tested here.", "the_layer_alone_in_rev-vdW-DF2": {"copies_by_their_bonds": {"Si to 2 Rh and 1 Si": 8, "Si to 1 Si": 7, "Si to 1 Rh and 1 Si": 5, "Si to 1 Rh and 2 Si": 4}, "contacts_of_bonding_length_between_copies": {"Si–Si": 34}}, "known_errors": ["Against 9 binding energies of H, O and small molecules on Ru, Rh and Ir, derived from measurements, the mean absolute error was 0.33 eV (29% of the mean size) in rev-vdW-DF2, 0.49 (43%) in r²SCAN+rVV10, 0.33 (29%) in optB88-vdW and 0.29 (25%) in RPBE. In rev-vdW-DF2, all of them were too strong. RPBE's error is mostly that of NH₃ and two alkanes, which it binds too weakly or not at all. In rev-vdW-DF2, 7 differences between them of over 0.2 eV (0.61 on average) were 25% off, and 100% had the right sign. So rev-vdW-DF2 missed our pass mark (0.2 eV and 25%, with differences under 50% off and 85% right in sign). Trends between faces are barely tested. No measured case had a halogen, a precursor or a large ligand, or was on Mo or a compound.", "That check is of clean faces. Among spectators only two values were checked, water's binding among O on Ru and CO's barrier to burning among O on Rh (with 0.44 of a layer, against the measured 0.5), and the mean absolute error was 0.18 eV (20% of the mean size) in rev-vdW-DF2, 0.33 (37%) in r²SCAN+rVV10, 0.18 (21%) in optB88-vdW and 0.27 (30%) in RPBE. These are too few for a pass.", "A lower arrangement may exist. A fragment that is no step's reactant has seldom had such a start.", "Of 161 random states and tops on covered faces, a search twice as long from another seed found one lower by over 0.1 eV for 29 (18%), by 1.12 eV at most, and only a higher one for 25. It found one for 1 of the 2 that had none.", "In 14 random cases with no spin in the narrower cells, VASP's r²SCAN+rVV10 gave the saddles' heights over their two ends within 0.008 eV of this program's on average (1.0% of their mean size), and 0.04 eV at worst."], "search": "The learned potential PET-MAD relaxed 112 starts, and then 64 changes to the lowest. Another learned potential relaxed the lowest again, with more starts. DFT relaxed 5 of the proposed structures.", "reaction": "PF3(g) → PF3*", "its_energy_eV": {"covered": {"rev-vdW-DF2": -0.33, "r²SCAN+rVV10": -0.37, "optB88-vdW": -0.4, "RPBE": 0.18, "range": "0.58 eV, 181% of their mean size (0.07 eV without RPBE)", "signs": "differ, but only by RPBE's"}, "clean": {"rev-vdW-DF2": -1.17, "r²SCAN+rVV10": -1.45, "optB88-vdW": -1.17, "RPBE": -0.59}}, "rise_from_the_clean_face_eV": {"rev-vdW-DF2": 0.85, "r²SCAN+rVV10": 1.09, "optB88-vdW": 0.78, "RPBE": 0.76, "range": "0.33 eV, 38% of their mean size (0.31 eV without RPBE)", "signs": "agree"}, "in_rev-vdW-DF2": {"bonded": "no bond to the slab", "bonded_on_the_clean_face": "P to 1 Rh", "bonds_to_the_slab_Å": "none, and the nearest contact is 3.48 Å", "own_bonds_Å": {"F1–P2": 1.59, "P2–F3": 1.6, "P2–F4": 1.59}, "bader_charge_e": -0.08, "bader_charges_e": {"F1": -0.8, "P2": 2.31, "F3": -0.8, "F4": -0.8}, "work_function_eV": {"the_layer_alone": 4.76, "with_it": 4.98}, "wavenumbers_cm-1": "18 27 33 40 56 62 318 319 444 773 782 801", "structure_Å": "F1 0.00 0.00 4.95; P2 -0.37 1.31 4.12; F3 0.90 2.18 4.54; F4 -1.40 1.93 5.17"}, "notes": ["PF3* is bound differently on the clean face (P to 1 Rh), so the two faces' values are of unlike states."], "run_times": ["a search for a fragment's layers with the learned potential PET-MAD (132 atoms): 6,828 s on 16 vCPUs (AMD EPYC).", "anneals by molecular dynamics, and relaxations with a learned potential, and not DFT (120 atoms): 67 s on one shared H100.", "relaxations with a learned potential, and not DFT, 2 runs (120 to 124 atoms): 1 to 28 s each on one shared H100.", "rev-vdW-DF2 relaxation of a slab in our DFT code, 9 runs (120 to 124 atoms): 104 to 729 s each on 16 vCPUs (AMD EPYC, Intel Xeon).", "rev-vdW-DF2 single point on a slab in our DFT code, with a search for lower electronic states, 5 runs (120 to 124 atoms): 88 to 1,047 s each on 16 vCPUs (AMD EPYC, Intel Xeon).", "a search for a fragment's poses with the learned potential PET-MAD (124 atoms): 789 s on 16 vCPUs (AMD EPYC).", "r²SCAN+rVV10 single point on a slab in our DFT code, with a search for lower electronic states, 2 runs (120 to 124 atoms): 198 to 208 s each on 16 vCPUs (AMD EPYC).", "optB88-vdW single point on a slab in our DFT code, with a search for lower electronic states, 2 runs (120 to 124 atoms): 59 to 79 s each on 16 vCPUs (AMD EPYC, Intel Xeon).", "RPBE single point on a slab in our DFT code, with a search for lower electronic states, 2 runs (120 to 124 atoms): 33 to 65 s each on 16 vCPUs (AMD EPYC, Intel Xeon).", "rev-vdW-DF2 force constants of an adsorbate by finite differences in our DFT code (124 atoms): 755 s on 16 vCPUs (AMD EPYC)."]}